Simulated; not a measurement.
{"formula": "Ca3PuN4", "space_group": "P2/c", "property": "magnetic ordering temperature, exchange couplings and magnons", "method": {"name": "r²SCAN fit to collinear orders' energies, with a classical Monte Carlo", "program": "The DFT code and UppASD 6.0.2", "known_error": "Our tests had too few crystals with such spins to give its error."}, "notes": ["The couplings are from the energies of collinear orders, with the relaxed crystal held. 17 runs were made, in cells of up to 32 atoms. The k-meshes have 36 to 72 points.", "The Curie–Weiss temperature is much rougher than an ordering temperature, and can have the wrong sign where couplings compete.", "With the same couplings, quantum spins S would have mean-field and Curie–Weiss temperatures (S + 1)/S times as large as these classical ones.", "The remaining notes are on the crystal's structure and ground state.", "A partly filled 5f shell has several states in r²SCAN, and a calculation can end in one that is up to 0.1 eV per atom above the lowest, with another gap and another ranking of the magnetic orders.", "r²SCAN puts the filled 5f levels of plutonium too high and the empty ones too low, so the real gap may be much wider than r²SCAN's.", "r²SCAN can choose the wrong magnetic order, or give one to a crystal that really has none."], "caution": "Some of these results are doubtful; see the notes after them.", "values": {"neel_temperature_K": null}, "structure": {"cell": {"a": 6.047, "b": 6.831, "c": 6.066, "beta": 111.22}, "sites": [["Ca", "2e", 0, 0.1235, 0.25], ["Ca", "2e", 0, 0.6237, 0.25], ["Ca", "2f", 0.5, 0.8752, 0.25], ["Pu", "2f", 0.5, 0.3739, 0.25], ["N", "4g", 0.2688, 0.1558, 0.0371], ["N", "4g", 0.2904, 0.4022, 0.5127]], "relaxed_in": "r²SCAN", "starting_structure": "a calculated one from the Alexandria database"}, "ground_state": {"method": "r²SCAN", "program": "dft", "energy_above_hull_meV_per_atom": 6, "magnetic_order": "antiferromagnetic"}, "notes_on_the_results": {"notes": ["Because of the f moments of Pu, none of the figures below is given as a value.", "They are fitted to E = −Σ J e·e over pairs of unit vectors, so a positive J favours parallel spins. There are 7 couplings, out to 6.8 Å, which take in those of longer bonds. Of the couplings, 5 are too small to tell from none, and taken as none. The fit misses the energies by 1.1 meV per spin, where those energies span 63 meV per spin. So large a misfit could hide weak couplings that matter, so the results are rough. The spins are Pu 2.0 μB, by the orders' net moments. Spin–orbit coupling is left out, and the functional describes the f moments of Pu badly, so what follows may be far from the truth.", "The chief couplings in meV, each with the first atom's number of such neighbours: Pu–Pu +30.2 (2 at 3.49 Å), −1.6 (2 at 6.07 Å).", "All of one atom's couplings add up to: Pu +57.2 meV.", "In the model this order is stable against every small turn, so no spiral, canting or other order lies lower.", "In a classical Monte Carlo (UppASD) it orders at 5.6 K, against 221 K in mean field. Its couplings of over a twentieth of the strongest join the spins only into chains. The Monte Carlo's figure then rests on what little holds the order together, and on the shape of the sample that was simulated, so it isn't given as a value. Whether and where the real crystal orders would also depend on quantum fluctuations and on the anisotropy, which is left out. The Curie–Weiss temperature is +221 K for these classical spins.", "Magnons, by UppASD's linear spin-wave theory without anisotropy: their band is 121 meV wide, and a softer mode lies below the long waves, so no speed is given for them.", "The remaining notes are on the crystal's structure and ground state.", "The crystal lies 6 meV per atom above another structure of this formula, one built by analogy with a form of Ca₃UN₄, in space group I4/mmm.", "The ground state's moments on plutonium are the spins alone, without the orbital moments that spin–orbit coupling brings. The real moments on plutonium, and their order, may be quite different, or they may vanish."]}, "run_times": {"this_property": ["r²SCAN single point, 15 runs (32 atoms, spin-polarised): from 29 s (45 k-points) to 2.4 min (48 k-points) on 16 vCPUs, summing to 18 min.", "r²SCAN single point, 2 runs (16 atoms, 72 k-points, spin-polarised): 92 s to 2.3 min each on 4 vCPUs (Intel Xeon).", "UppASD, classical Heisenberg Monte Carlo temperature scan with the model's ground state and spin waves (4 spins and 8 couplings per cell, supercells of some thousands of spins): 25 s on 16 vCPUs (AMD EPYC).", "Together these used 5.1 vCPU-hours."]}}